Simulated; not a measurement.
{"formula": "HoPS", "space_group": "Pnma", "property": "effective masses", "method": {"name": "r²SCAN without spin–orbit coupling or phonons, as the bare bands' conductivity masses, averaged over each edge's carriers at 300 K", "program": "Our DFT code and BoltzTraP2 26.3.1"}, "notes": ["A carrier's mass is the harmonic mean over directions.", "The distance to the next band is the least at one k-point, among the states within 0.1 eV of the edge.", "Real 4f levels, which are left out, can lie within the gap, and then take the place of a band edge.", "Spin–orbit coupling splits a degenerate valence top, and can make the holes' density-of-states mass lighter.", "Coordinates of k are in the reciprocal axes of the conventional cell.", "The remaining notes are on the crystal's structure and ground state.", "Ho is calculated as trivalent, with its 4f electrons held in the core, so their moment and levels are left out. Its PAW file is pslibrary's, regenerated with an added f projector that was set by agreement with VASP."], "caution": "Some of these results are doubtful; see the notes after them.", "values": {"electron_mass_mₑ": 0.29, "electron_masses_by_direction_mₑ": {"along a": 0.12, "along b": 0.52, "along c": 23}, "electron_density_of_states_mass_mₑ": 0.98, "effective_density_of_conduction_states_at_300_K_per_cm3": 2.4e+19, "conduction_bottom_at": "zone-boundary point k = (0.5, 0, 0)", "distance_to_the_next_conduction_band_eV": 0.0, "hole_mass_mₑ": 0.65, "hole_masses_by_direction_mₑ": {"along a": 0.38, "along b": 0.61, "along c": 2.5}, "hole_density_of_states_mass_mₑ": 1.7, "effective_density_of_valence_states_at_300_K_per_cm3": 5.4e+19, "valence_top_at": "zone-boundary point k = (0.5, 0, 0.5)", "distance_to_the_next_valence_band_eV": 0.0}, "structure": {"cell": {"a": 5.332, "b": 5.298, "c": 16.621}, "sites": [["Ho", "4c", 0.0126, 0.25, 0.1465], ["Ho", "4c", 0.4853, 0.25, 0.8619], ["P", "8d", 0.2066, 0.5372, 0.9973], ["S", "4c", 0.0091, 0.25, 0.3158], ["S", "4c", 0.4866, 0.25, 0.689]], "relaxed_in": "r²SCAN", "starting_structure": "a calculated one from the Materials Project"}, "ground_state": {"method": "r²SCAN", "program": "our DFT code", "energy_above_hull_meV_per_atom": 0, "magnetic_order_without_4f_moments": "none"}, "notes_on_the_results": {"notes": ["Two bands meet at the conduction bottom.", "Two bands meet at the valence top.", "The gap of these bands, 0.43 eV, is well under HSE06's, 0.79, so a light band's mass is probably too light.", "The remaining notes are on the crystal's structure and ground state.", "In r²SCAN, a gap as narrow as this crystal's is often half the real one, or less."], "on_the_method": {"known_error": "These bands' gap is far from HSE06's, which our tests don't cover, and a light band's mass can then be off by a factor of two or more."}}, "run_times": {"this_property": ["Our DFT code, r²SCAN single point with band energies, 6 runs (24 atoms, 50 k-points): from 19 s (bands at 33 k-points) to 64 s (bands at 320 k-points) on 16 vCPUs (AMD EPYC), summing to 4.1 min.", "BoltzTraP2, band interpolation and Boltzmann transport (24 atoms, 6 bands, 690 irreducible k-points): 12 s on 4 vCPUs (AMD EPYC).", "Together these used 66 vCPU-minutes."]}}